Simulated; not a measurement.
{"formula": "SrUZrS6", "space_group": "P-31c", "property": "relaxed structure and formation energy", "method": {"name": "r²SCAN+rVV10", "program": "dft", "known_error": "On compounds of Pa to Cm in our tests, with or without rVV10, it missed over 50 measured formation enthalpies by 0.07 to 0.08 eV per atom and 147 volumes by 2.2% on average. Its competing phases and elements may have used any of our builds. Put on one zero, their energies agreed within 0.13 meV per atom in nine of ten, but about one magnetic run in fifty ended in another state."}, "notes": ["A learned potential took the relaxation's first steps, and DFT finished it. No distortion of lower symmetry was looked for, except any that an order of spins or orbitals brings, so the crystal may be unstable against one.", "The values with spin–orbit coupling rest on a further run, with no atom moved. All the others leave it out. With Pa to Cm we haven't tested the coupling's effect on the formation energy against measurement, and it can differ much between functionals and between programs.", "The hull is built from a list of measured and predicted phases of these elements, in the same method. Most of those were relaxed by a learned potential and then loosely by DFT, which in a few left the potential's cell as it was.", "In our tests the cohesive energies of 22 transition metals missed by 0.4 eV per atom on average, and a compound carries its elements' errors in proportion.", "In our tests the cohesive energies of Th to Cm missed by up to 1 eV per atom.", "Our list of phases has no other structure of this formula, so none was compared.", "Uranium has no stable isotope, so this crystal is radioactive.", "The gap in r²SCAN+rVV10 is typically 20 to 30% too narrow, by our tests.", "With spin–orbit coupling a gap in r²SCAN+rVV10 is usually too narrow, so it needn't be nearer the real one than the gap without."], "values": {"formation_energy_eV_per_atom": -1.704, "energy_above_hull_meV_per_atom": 108, "cohesive_energy_eV_per_atom": 5.3, "band_gap_eV": 1.28, "gap_is_direct": false, "least_direct_gap_eV": 1.3, "density_g_per_cm3": 4.26, "volume_Å3_per_atom": 26.4, "magnetic_order": "none", "formation_energy_with_spin_orbit_eV_per_atom": -1.725, "band_gap_with_spin_orbit_eV": 1.05, "least_direct_gap_with_spin_orbit_eV": 1.11, "dimensions_of_bonding": 3, "is_polar": false, "nearest_neighbours_Å": {"U–S": 2.54, "Zr–S": 2.55, "Sr–S": 2.99}, "neighbours": {"Sr": "6 S at 2.99 Å [SrS₆ octahedron]", "U": "6 S at 2.54 Å [US₆ octahedron, angles 83 to 98°]", "Zr": "6 S at 2.55 Å [ZrS₆ octahedron, angles 83 to 98°]", "S": "1 U at 2.54 Å, 1 Zr at 2.55 Å and 1 Sr at 2.99 Å"}, "shortest_distances_of_other_pairs_Å": {"U–Zr": 3.83}, "lowest_mixture_of_other_formulas": [{"formula": "ZrS3", "space_group": "P2_1/m", "share_of_atoms": 0.444, "formation_energy_eV_per_atom": -1.439, "structure_is_from": "the Materials Project"}, {"formula": "SrU2S5", "space_group": "P2_1/c", "share_of_atoms": 0.444, "formation_energy_eV_per_atom": -2.016, "structure_is_from": "the Materials Project"}, {"formula": "SrS", "space_group": "Fm-3m", "share_of_atoms": 0.111, "formation_energy_eV_per_atom": -2.489, "structure_is_from": "the Materials Project"}], "energy_above_that_mixture_meV_per_atom": 108}, "structure": {"cell": {"a": 6.626, "c": 12.495}, "sites": [["Sr", "2b", 0, 0, 0], ["U", "2c", "1/3", "2/3", 0.25], ["Zr", "2d", "2/3", "1/3", 0.25], ["S", "12i", 0.0012, 0.3764, 0.1324]], "relaxed_in": "r²SCAN+rVV10", "before_relaxation": {"source": "a calculated one from the Alexandria database", "space_group": "P-31c", "cell": {"a": 6.657, "c": 12.857}, "sites": [["Sr", "2b", 0, 0, 0], ["U", "2c", "1/3", "2/3", 0.25], ["Zr", "2d", "2/3", "1/3", 0.25], ["S", "12i", 0.0018, 0.3749, 0.1355]]}}, "notes_on_the_results": {"notes": ["Through its 6 S, Sr shares corners with 6 U and 6 Zr. Through its 6 S, U shares edges with 3 Zr, and corners with 6 Sr. Through its 6 S, Zr shares edges with 3 U, and corners with 6 Sr.", "The formation energy is relative to fcc Sr (ferromagnetic in r²SCAN+rVV10, unlike the real metal; the moments lower that metal by about 8 meV per Sr atom), α-U, ω-Zr (lower in r²SCAN+rVV10 than its usual form) and orthorhombic S₈.", "No moments survive from a start with parallel spins.", "The band gap is indirect, from a point near k = (0.64, −0.29, 0.28) to Γ. The least direct gap lies at a point near k = (0.64, −0.29, 0.28). Here k is in the reciprocal axes of the conventional cell."]}, "run_times": {"relaxation_and_ground_state": ["The learned potential PET-OMat, first guess at the structure, which DFT may not use (18 atoms): 5 s on 4 vCPUs (AMD EPYC).", "r²SCAN+rVV10 single point, 2 runs (18 atoms): 16 s (18 k-points) and 31 s (32 k-points, spin-polarised) on 4 vCPUs (Intel Xeon).", "r²SCAN+rVV10 single point (18 atoms, 108 k-points): 10 s on 16 vCPUs (Intel Xeon).", "r²SCAN+rVV10 relaxation (18 atoms, 32 k-points, 5 steps): 64 s on 16 vCPUs (Intel Xeon).", "r²SCAN+rVV10 single point with band energies, 2 runs (18 atoms, 32 k-points): 7 s (bands at 31 k-points) and 11 s (bands at 30 k-points) on 16 vCPUs.", "r²SCAN+rVV10 single point with band energies (18 atoms, 32 k-points, bands at 11 k-points): 35 s on 4 vCPUs (Intel Xeon).", "r²SCAN+rVV10+SOC single point with band energies, 2 runs (18 atoms, 18 k-points): 9 s (with a search for the band edges over many further k-points) and 21 s (bands at 11 k-points) on 16 vCPUs.", "Together these used 38 vCPU-minutes."]}}